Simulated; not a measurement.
{"formula": "ZrTe", "space_group": "P-6m2", "property": "phonon spectrum", "method": {"name": "harmonic phonons by finite displacements in r²SCAN", "program": "The DFT code for the forces and phonopy 4.13 for the interpolation, with our own scripts for the force constants and sums", "known_error": "In our tests on crystals that r²SCAN makes metals without moments, the entropy at 298 K was typically 2% from the measured one and at worst 13% too low (13 crystals), the highest optical frequency at Γ, without any longitudinal shift, typically 4% and at worst 14% (14), and the zone's boundary wasn't tested."}, "notes": ["The force constants are from frozen waves at 4 distinct wavevectors, on a superlattice that is at least 7 Å across.", "The electrons are smeared by 0.15 eV, which weakens any anomaly that comes from the Fermi surface.", "On a superlattice under 10 Å across the displacements may be off by 5% or more, since it has few of the long waves on which they rest.", "The sums over the modes are given whether or not the crystal survives to each temperature, and leave out anharmonicity, thermal expansion and the electrons' part.", "The k-points can move a metal's low modes far: in our tests a denser mesh raised one by half in one metal, and made a large imaginary one real in another.", "An instability that the Fermi surface causes between the calculated wavevectors could be missed, as could a weak one to a uniform strain.", "The Debye temperature is that of a Debye spectrum with the same mean frequency, and can lie far from the usual one, which rests on the sound waves.", "The dispersion's lines are in the reciprocal axes of the conventional cell, and run from Γ up to the wave that doubles the primitive cell. A point with * is interpolated, which is least sure for the lowest branches, and can make a real mode imaginary. On a superlattice under 10 Å across, a low mode with * can be off by half or more, as one was in our test of HfVGe.", "The values leave out spin–orbit coupling."], "caution": "Some of these results are doubtful; see the notes after them.", "values": {"has_imaginary_modes": false, "highest_frequency_cm-1": 216, "optical_frequencies_at_gamma_cm-1": [198, 203, 203], "frequencies_at_zone_boundary_cm-1": {"M": [79, 130, 157, 174, 191, 198], "L": [96, 113, 139, 180, 199, 216], "A": [121, 121, 160, 165, 165, 190]}, "dispersion_cm-1": {"(ζ, 0, 0)": {"ζ = 0": [0, 0, 0, 198, 203, 203], "ζ = 1/8*": [29, 48, 52, 198, 202, 202], "ζ = 1/4*": [54, 90, 98, 196, 198, 199], "ζ = 3/8*": [72, 119, 136, 186, 193, 198], "ζ = 1/2": [79, 130, 157, 174, 191, 198]}, "(ζ, ζ, 0)": {"ζ = 0": [0, 0, 0, 198, 203, 203], "ζ = 1/6*": [66, 101, 108, 192, 197, 198], "ζ = 1/4*": [93, 130, 140, 176, 195, 197], "ζ = 1/3*": [107, 139, 153, 162, 196, 196], "ζ = 1/2": [79, 130, 157, 174, 191, 198]}, "(0, 0, ζ)": {"ζ = 0": [0, 0, 0, 198, 203, 203], "ζ = 1/8*": [39, 39, 55, 198, 200, 200], "ζ = 1/4*": [75, 75, 104, 190, 190, 199], "ζ = 3/8*": [106, 106, 143, 175, 175, 195], "ζ = 1/2": [121, 121, 160, 165, 165, 190]}}, "density_of_states": {"bin_width_cm-1": 20, "percent_of_modes": [0, 0, 1, 4, 11, 14, 12, 8, 11, 23, 16]}, "mean_frequency_cm-1": 152, "mean_frequency_by_element_cm-1": {"Zr": 165, "Te": 139}, "debye_temperature_of_the_mean_frequency_K": 291, "widest_gap_cm-1": 0, "zero_point_energy_meV_per_atom": 28.3, "vibrational_free_energy_meV_per_atom": {"50 K": 28, "100 K": 24, "200 K": 4, "298 K": -26, "600 K": -164, "1000 K": -407}, "vibrational_entropy_J_per_K_mol_atoms": {"50 K": 3.0, "100 K": 11.5, "200 K": 25.4, "298 K": 34.7, "600 K": 51.7, "1000 K": 64.3}, "isochoric_heat_capacity_J_per_K_mol_atoms": {"50 K": 7.3, "100 K": 16.9, "200 K": 22.4, "298 K": 23.8, "600 K": 24.6, "1000 K": 24.8}, "isochoric_specific_heat_at_298_K_J_per_g_K": 0.217, "mean_on_site_force_constant_N_per_m": {"Zr": 157, "Te": 158}, "rms_displacement_along_one_axis_at_298_K_Å": {"Zr": 0.068, "Te": 0.068}, "rms_displacement_along_one_axis_at_0_K_Å": {"Zr": 0.036, "Te": 0.033}, "rms_displacement_by_axis_at_298_K_Å": {"Zr": {"c": 0.061, "perpendicular to c": 0.072}, "Te": {"c": 0.064, "perpendicular to c": 0.069}}}, "structure": {"cell": {"a": 3.806, "c": 3.869}, "sites": [["Zr", "1a", 0, 0, 0], ["Te", "1d", "1/3", "2/3", 0.5]], "relaxed_in": "r²SCAN", "starting_structure": "a measured one from the Crystallography Open Database"}, "ground_state": {"method": "r²SCAN", "program": "dft", "energy_above_hull_meV_per_atom": 0, "magnetic_order": "none"}, "notes_on_the_results": {"notes": ["The zone's boundary is listed only where a wave doubles the cell. The softest mode there has 60% of its kinetic energy on Te and 40% on Zr, and moves the atoms mostly perpendicular to c.", "The spectrum has no gap wider than 6 cm⁻¹.", "It's calculated as a metal, without LO–TO splitting, so if the real crystal has a gap, the top of each band of modes may be too low.", "The remaining notes are on the crystal's structure and ground state.", "The ground state's bands, in r²SCAN, touch or overlap only slightly, and that functional can close a real gap."]}, "run_times": {"this_property": ["r²SCAN single point (2 atoms, 18×18×18 k-mesh): 15 s on 4 vCPUs (Intel Xeon).", "r²SCAN single point, 9 runs: from 15 s (2 atoms, 18×18×18 k-mesh) to 68 s (4 atoms, 2,916 k-points) on 16 vCPUs (AMD EPYC), summing to 5.3 min.", "phonopy, phonon spectrum and thermal properties from given force constants (2 atoms): 1 s on 4 vCPUs (Intel Xeon).", "phonopy, phonon density of states from given force constants (2 atoms): 1 s on 4 vCPUs (Intel Xeon).", "phonopy, phonon dispersion from given force constants (2 atoms): 1 s on 4 vCPUs (Intel Xeon).", "Together these used 85 vCPU-minutes."]}}